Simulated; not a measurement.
{"formula": "BaTi2F10", "space_group": "C2/c", "property": "point defect", "of": {"defect": "Ho on Ba's site"}, "method": {"name": "HSE06 supercell at one k-point, with the atoms held where r²SCAN left them after a search in PBEsol, and corrected for its size, with the 4f electrons of Ho held in the core, as many as Ho³⁺ has", "program": "VASP 6.6.1, with our DFT code for the band gap and the permittivities, and pydefect 0.10.1 for the correction", "known_error": "This sort of defect wasn't checked systematically, but donors' levels deeper than 0.1 eV were 0.3 eV from measured ones on average, and anion vacancies' 0.5 eV; any level at which the 4f shell of Ho gains or loses an electron is missing, and so is any charge that needs one."}, "notes": ["Charges from +1 to −1 were calculated, in a supercell of 78 atoms whose images lie 10.9 Å apart. There, at one mean-value k-point, away from Γ, VASP relaxed eleven defect structures with PBEsol, and then, with r²SCAN, the best at each charge that the defect held. A relaxation stops, often at its first step in the second functional, once it is predicted to gain under 4 meV more in the first or 8 meV in the second, and that gain is counted. One that runs out of steps may have up to 50 meV left. The size correction (after Kumagai and Oba) uses a static permittivity of 9.0 to 12.4 by axis.", "Only the nearest neighbours are listed, so longer bonds may be left out.", "The remaining notes are on the crystal's structure and ground state.", "The gap of a halide in r²SCAN is typically 25 to 35% too narrow, by our tests."], "caution": "Some of these results are doubtful; see the notes after them.", "values": {"host_band_gap_eV": 6.2, "stable_charges": [1, 0], "further_charges_may_be_stable": true, "transition_levels": [{"charges": "+1/0", "above_valence_band_eV": 5.07, "below_conduction_band_eV": 1.13}]}, "structure": {"cell": {"a": 6.016, "b": 14.763, "c": 8.387, "beta": 107.08}, "sites": [["Ba", "4e", 0, 0.0763, 0.25], ["Ti", "8f", 0.1936, 0.343, 0.1061], ["F", "4e", 0, 0.294, 0.25], ["F", "4e", 0, 0.8026, 0.25], ["F", "8f", 0.0814, 0.3607, 0.552], ["F", "8f", 0.1621, 0.208, 0.0757], ["F", "8f", 0.1835, 0.059, 0.9854], ["F", "8f", 0.2258, 0.4294, 0.2674]], "relaxed_in": "r²SCAN", "starting_structure": "a guess, made by putting other elements into another crystal's structure, and relaxing or resizing it with learned potentials"}, "ground_state": {"method": "r²SCAN", "program": "our DFT code", "energy_above_hull_meV_per_atom": 32, "magnetic_order": "none"}, "notes_on_the_results": {"notes": ["VASP then ran HSE06 on two of the defect's structures and on the perfect cell, with the atoms held. Those are the states that were stable in r²SCAN or might become so, and the hybrid hasn't tested any other charge. The valence-band top is the perfect cell's highest level, moved by r²SCAN's step from its k-point to the true top, and the gap of 6.2 eV is HSE06's by our DFT code.", "As the Fermi level rises through the gap, the defect's charge goes from +1 to 0. (+1/0) lies 5.07 eV above the valence-band top and 1.13 eV below the conduction-band bottom. No negative state was found to be stable in the gap (but no starting structure put a second electron into the first one's distortion).", "Counting from the valence-band top, the study from r²SCAN's energies, in the same gap, has (+1/0) at 4.47 eV. That study's energy at a charge of 0 isn't plain r²SCAN's, whose self-interaction tends to spread a carrier. The trapped electron's energy is taken from its orbital, as calculated in the same structure without that carrier.", "At a charge of +1, it has 8 F at 2.23 to 2.94 Å, where Ba had 11 F at 2.74 to 3.21 Å (of which 3 F are now 3.28 to 3.95 Å away), and lies 0.6 Å off the site. At a charge of 0, with one unpaired electron and 93% of the atoms' spin on one Ti, it has 7 F at 2.17 to 2.76 Å, where Ba had 11 F at 2.74 to 3.21 Å (of which 4 F are now 2.96 to 3.98 Å away), and lies 0.6 Å off the site.", "With self-interaction taken out, the study in r²SCAN traps an electron 1.73 eV from the conduction-band bottom, at a charge of 0. Methods can differ by half an eV or more on such a carrier, even on one structure.", "The 4f electrons of Ho are held in the core, so any band edge, level or trapping that they would bring is left out. At a charge of −1 the extra electrons spread widely from each of the search's usual starting structures that settled in PBEsol, whose conduction band lies too low. A DX centre isn't ruled out.", "HSE06 often makes so wide a gap too narrow, by a few tenths of an eV or, in the widest, by over 2 eV, so levels may lie further from one edge or both than is given, and one just inside the true gap may be missed."]}, "run_times": {"this_property": ["Our DFT code, r²SCAN single point (26 atoms, 40 k-points): 16 s on 4 vCPUs (Intel Xeon).", "Our DFT code, HSE06 single point with band energies (26 atoms, 20 k-points, bands at 2 k-points): 2.2 min on 16 vCPUs (Intel Xeon).", "Our DFT code, r²SCAN single point with band energies (26 atoms, 60 k-points, bands at 4 k-points): 6 s on 16 vCPUs (AMD EPYC).", "Our DFT code, r²SCAN DFPT Γ-point phonons, permittivity and Born charges with their ground state (26 atoms, 40 k-points, further k-points of its own for the field's response): 66 s on 16 vCPUs (AMD EPYC).", "pydefect, finite-size charge corrections, 19 runs: 2 to 3 s each on 4 vCPUs (Intel Xeon), summing to 44 s.", "Its runs, timed or not, include those on the perfect crystal, and the semilocal search for the defect's structures."]}}